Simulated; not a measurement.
{"formula": "C5H6OS2", "space_group": "P2_1/c", "property": "band gap under pressure", "method": {"name": "r²SCAN+rVV10, from cells of slightly less and more volume with the shape and atoms relaxed, at 0 K", "program": "dft", "known_error": "In our tests of r²SCAN on nine mostly stiff crystals without moments, the gap's dE/d ln V was on average 1.0 eV from the measured one and its dE/dP 7 meV per GPa, though a soft crystal's error per GPa can be many times that."}, "notes": ["Its molecules, chains or layers are only weakly bound to one another, so the modulus, and any slope per GPa, is rough.", "The remaining notes are on the crystal's structure and ground state.", "In a crystal of molecules, the gap in r²SCAN+rVV10 was typically 35 to 45% narrower than by G₀W₀ in our tests."], "values": {"gap_slope_with_pressure_meV_per_GPa": -122, "gap_slope_with_log_volume_eV": 1.37, "least_direct_gap_slope_with_log_volume_eV": 1.06, "hydrostatic_bulk_modulus_GPa": 11.2}, "structure": {"cell": {"a": 3.802, "b": 12.034, "c": 13.242, "beta": 89.87}, "sites": [["C", "4e", 0.0324, 0.1059, 0.0754], ["C", "4e", 0.0862, 0.1848, 0.5988], ["C", "4e", 0.0606, 0.648, 1.0002], ["C", "4e", 0.1268, 0.2095, 0.1307], ["C", "4e", 0.3778, 0.1671, 0.7794], ["H", "4e", 0.1009, 0.6246, 0.4952], ["H", "4e", 0.143, 0.1108, 0.4521], ["H", "4e", 0.139, 0.5529, 0.3788], ["H", "4e", 0.1756, 0.7173, 0.0414], ["H", "4e", 0.2672, 0.0572, 0.0581], ["H", "4e", 0.2646, 0.5851, 0.989], ["O", "4e", 0.4902, 0.6339, 0.6429], ["S", "4e", 0.2264, 0.0802, 0.6808], ["S", "4e", 0.3088, 0.1913, 0.2502]], "relaxed_in": "r²SCAN+rVV10", "starting_structure": "a measured one from the Crystallography Open Database"}, "ground_state": {"method": "r²SCAN+rVV10", "program": "dft", "energy_above_hull_meV_per_atom": 149, "band_gap_eV": 3.35, "magnetic_order": "none"}, "notes_on_the_results": {"notes": ["With 2% less and more volume (steps of 0.02 in ln V), and the shape and atoms relaxed, the pressure changes by +0.25 and −0.20 GPa, which is a bulk modulus of 11.2 GPa. Each 1% of volume changes a by 0.46%, b by 0.32% and c by 0.21%, and the angles too.", "The r²SCAN+rVV10 gap changes by −28 meV when squeezed and by +27 meV when stretched, so dE/d ln V is 1.37 eV and dE/dP is −121.8 meV per GPa.", "The least direct gap changes by −22 meV when squeezed and by +21 meV when stretched, so its dE/d ln V is 1.06 eV and its dE/dP is −94.8 meV per GPa.", "The remaining notes are on the crystal's structure and ground state.", "Its volume ends 5% smaller than in the measured structure from which it began. The calculation leaves out thermal and zero-point expansion."]}, "run_times": {"this_property": ["r²SCAN+rVV10 relaxation in a fixed cell, 9 runs (56 atoms, 72 k-points): from 22 s (1 step) to 2.2 min (8 steps) on 16 vCPUs, summing to 9.3 min.", "r²SCAN+rVV10 single point with band energies, 3 runs (56 atoms, 20 k-points, bands at 20 k-points): 12 to 21 s each on 16 vCPUs (Intel Xeon), summing to 48 s.", "Together these used 2.7 vCPU-hours."]}}